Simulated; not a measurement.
{"material": "amorphous Y₆₃Sc₂₁Zr₉Hf₇ oxide", "nominal_atomic_percent": {"Hf": 2.71, "O": 61.24, "Sc": 8.14, "Y": 24.42, "Zr": 3.49}, "how_its_cells_were_made": "The learned potential PET-MAD-S 1.6 cooled 6 melts of about 98 atoms (starting temperature 3600 to 4500 K) at 91 to 890 K/ps, with its pressure corrected to DFT's, to 45% of their starting temperature, and then to 300 K in a few ps. VASP, in r²SCAN+rVV10 without spin, then relaxed each glass's atoms and volume at 0 K. Springs kept the hot anions from pairing. So fast a quench leaves more disorder than a real glass has, and the composition may really crystallise or unmix.", "cell": "Number 3 of 6. One cell's values scatter about the glass's.", "atoms_in_the_cell": {"Hf": 3, "O": 60, "Sc": 8, "Y": 24, "Zr": 3}, "structure": {"method": "A learned potential's quench, last relaxed in r²SCAN+rVV10 by our DFT code.", "cubic_cell_side_angstrom": 11.017, "positions_angstrom": {"Hf": [[9.78, 2.47, 6.52], [0.36, 2.12, 3.12], [6.76, 3.4, 8.01]], "O": [[9.83, 1.39, 2.02], [3.14, 10.39, 4.73], [0.05, 6.39, 8.25], [5.04, 1.73, 3.43], [0.22, 0.51, 4.33], [5.42, 8.29, 7.42], [2.38, 2.45, 3.84], [0.55, 3.26, 5.91], [5.8, 10.05, 5.56], [1.39, 6.66, 3.5], [6.85, 4.26, 3.87], [10.99, 3.97, 0.18], [4.01, 5.19, 4.44], [2.27, 2.07, 9.22], [7.25, 7.39, 2.11], [7.82, 4.44, 9.5], [10.33, 3.64, 8.38], [9.53, 9.43, 10.95], [8.13, 9.65, 7.76], [5.73, 2.08, 6.7], [8.69, 0.75, 5.95], [6.72, 9.7, 10.56], [0.35, 4.13, 3.08], [4.38, 7.95, 10.67], [5.06, 2.32, 0.75], [9.17, 6.01, 4.65], [8.81, 6.87, 9.88], [0.07, 0.89, 7.13], [6.15, 6.97, 5.06], [4.21, 10.92, 1.31], [2.47, 4.74, 9.81], [2.14, 5.67, 6.66], [2.84, 3.81, 1.26], [8.28, 3.77, 1.29], [5.29, 0.23, 8.76], [2.66, 8.05, 8.31], [0.48, 8.54, 5.35], [1.36, 9.84, 10.6], [4.85, 5.99, 8.94], [1.41, 9.37, 2.39], [8.68, 9.07, 4.99], [7.49, 1.23, 0.03], [7.06, 0.0, 2.68], [0.16, 9.14, 8.1], [8.09, 1.81, 8.33], [5.86, 4.64, 6.62], [7.93, 6.72, 7.19], [9.49, 2.58, 4.36], [4.06, 8.34, 2.89], [3.1, 7.97, 5.8], [10.46, 0.93, 10.14], [9.88, 6.26, 1.84], [3.15, 2.89, 6.56], [5.2, 2.99, 9.15], [8.42, 4.07, 6.76], [2.9, 0.08, 7.37], [9.63, 9.6, 2.56], [5.78, 5.39, 1.05], [1.62, 7.17, 0.12], [1.5, 1.48, 1.45]], "Sc": [[3.47, 1.95, 2.06], [7.15, 8.37, 6.13], [1.59, 2.95, 10.93], [5.59, 0.47, 10.73], [4.01, 9.58, 6.61], [4.03, 1.76, 8.05], [7.44, 5.43, 5.53], [3.09, 6.75, 9.71]], "Y": [[9.25, 2.79, 10.44], [7.94, 5.81, 0.63], [8.97, 0.27, 3.81], [0.91, 5.58, 1.46], [9.17, 4.41, 3.23], [7.81, 9.3, 1.42], [5.42, 6.41, 3.0], [1.88, 4.66, 4.64], [6.13, 7.83, 9.37], [4.54, 4.26, 10.75], [4.45, 6.32, 6.65], [10.05, 7.72, 3.67], [1.47, 3.98, 7.93], [6.83, 0.31, 7.02], [8.53, 10.81, 9.64], [1.91, 1.14, 5.65], [10.03, 10.0, 6.46], [1.18, 0.11, 8.9], [10.89, 8.02, 10.0], [3.0, 9.09, 0.84], [11.01, 10.68, 1.13], [6.83, 2.27, 1.99], [4.95, 3.28, 5.02], [5.03, 10.49, 3.49]], "Zr": [[9.17, 5.56, 8.3], [2.27, 8.54, 3.96], [1.28, 7.55, 7.01]]}}, "density": {"method": "The volume that VASP's r²SCAN+rVV10 gave after the learned potential's quench.", "known_error": "It was 4% from the measured density (root mean square) in 45 oxide glasses and dense films.", "g_per_cm3": 5.29}, "thermal_conductivity": {"method": "Calculated by the harmonic theory of Allen and Feldman, in r²SCAN+rVV10 without spin, by our plane-wave PAW DFT code. That relaxed the cell's atoms again at its volume, to 0.003 eV/Å, and found its force constants by perturbation theory, at 500 eV and Γ. They were interpolated to 4×4×4 wavevectors, with the long-ranged forces of the Born charges. A mode's diffusivity sums its couplings to the others by the heat flux, and we gave that sum's delta function a Gaussian's standard deviation of 1.1 meV, which is four spacings of the lower half of the modes. The modes have Bose–Einstein statistics, and the structure is frozen at every temperature. Anharmonicity, the long free paths of sound waves, any electrons' heat and a film's interfaces are left out.", "known_error": "It usually reads low, and it failed its check on films. For about 55 bulk oxide glasses at room temperature, it gave a median 0.8 of the measured value, and 0.65 to 1.1 for eight in ten. About a quarter of those were measured as diffusivities, which we multiplied by our own heat capacities. For 19 oxide and nitride films the median was 0.8 too, but that range was 0.5 to 1.6, and it predicted the changes between one laboratory's films no better than assuming none. In–Zn and In–Ga–Zn oxides read 0.45 to 0.75, and no oxide of Hf or Zr could be checked. Other temperatures are nearly unchecked, and the cold values can be much lower still, as Si₃N₄'s was at 100 K.", "cautions": ["Some of these results are doubtful; see the notes after them."], "at_300_k_w_per_m_k": 0.935, "along_x_y_and_z_at_300_k_w_per_m_k": [0.956, 0.883, 0.966], "by_temperature_w_per_m_k": {"100 K": 0.476, "150 K": 0.664, "200 K": 0.791, "250 K": 0.877, "300 K": 0.935, "400 K": 1.0, "500 K": 1.04, "600 K": 1.06}, "notes_on_the_results": {"cautions": ["In this cell, the Bragg reflections are near or over our limit for a glass, so there may be some crystalline order."]}}, "dielectric_response": {"method": "Perturbation theory in r²SCAN+rVV10 by our DFT code, on a shifted 2×2×2 mesh, with the ions' part from the harmonic modes at Γ. One soft mode can dominate that part in a cell.", "known_error": "These weren't themselves checked against measurements. In 356 oxide cells both constants were a median 2% above those of a method in VASP, whose static constant erred by about 25% against measured oxides. That one was 1.6 to 1.8 times too high for five of nine films with much La or Zr, and only 0.4 to 0.6 of the four highest measured constants, those of Nb₂O₅, SrTa₂O₆, LaLuO₃ and a bismuth borate.", "electronic_dielectric_constant": 4.07, "static_dielectric_constant": 17.9, "mean_born_charges_e": {"Hf": 4.69, "O": -2.45, "Sc": 3.57, "Y": 3.75, "Zr": 4.8}}, "notes_on_the_results": {"remarks": ["3 of the 6 melts showed Bragg peaks at first, and ended amorphous only when cooled again, faster."]}, "run_times": ["r²SCAN+rVV10 relaxation, perturbation theory with a field and Allen–Feldman sums in our DFT code (98 atoms): 920 s on 16 vCPUs (AMD EPYC)."]}